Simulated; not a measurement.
{"formula": "C6H15Cl3N3P3", "space_group": "P-1", "property": "Bader charges", "method": {"name": "r²SCAN+rVV10, with Bader's analysis of the density", "program": "our DFT code", "known_error": "In our tests on over 100 crystals, our DFT code's and VASP's mean charges of an element differed by 0.01 e in the median, and by about 0.3 e at most, in perchlorates, where our DFT code's match a calculation with all the electrons."}, "notes": ["Sites are numbered by element in the order of the structure's list, and are given only where an element's atoms differ by 0.05 e or more.", "A Bader charge is not an oxidation state: in a salt it's usually smaller, and in an alloy it also counts how the atoms share the space.", "Our own script averages the atoms' charges, and gives any maximum of the density on a bond between two like atoms of a non-metal or metalloid to those atoms.", "The remaining notes are on the crystal's structure and ground state.", "In a crystal of molecules, the gap in r²SCAN+rVV10 was typically 35 to 45% narrower than by G₀W₀ in our tests."], "structure": {"cell": {"a": 5.517, "b": 10.19, "c": 12.242, "alpha": 89, "beta": 81.53, "gamma": 79.09}, "sites": [["C", "2i", 0.0057, 0.1248, 0.3292], ["C", "2i", 0.2327, 0.015, 0.3322], ["C", "2i", 0.2672, 0.5018, 0.3607], ["C", "2i", 0.3218, 0.7299, 0.9746], ["C", "2i", 0.428, 0.2424, 0.0792], ["C", "2i", 0.4684, 0.5726, 0.6372], ["H", "2i", 0.0181, 0.8454, 0.7553], ["H", "2i", 0.0294, 0.2122, 0.3739], ["H", "2i", 0.1649, 0.9066, 0.6316], ["H", "2i", 0.1517, 0.4388, 0.3293], ["H", "2i", 0.1669, 0.7986, 0.9458], ["H", "2i", 0.1763, 0.5323, 0.4443], ["H", "2i", 0.2619, 0.9925, 0.4175], ["H", "2i", 0.301, 0.629, 0.9538], ["H", "2i", 0.2755, 0.3135, 0.0518], ["H", "2i", 0.3566, 0.506, 0.6088], ["H", "2i", 0.4024, 0.0455, 0.2907], ["H", "2i", 0.3791, 0.6091, 0.7194], ["H", "2i", 0.4143, 0.2515, 0.1689], ["H", "2i", 0.4067, 0.1415, 0.06], ["H", "2i", 0.4698, 0.6575, 0.5816], ["P", "2i", 0.1789, 0.7647, 0.3719], ["P", "2i", 0.2017, 0.9001, 0.1428], ["P", "2i", 0.2755, 0.5912, 0.1569], ["N", "2i", 0.2136, 0.8865, 0.2801], ["N", "2i", 0.2568, 0.6253, 0.2929], ["N", "2i", 0.2893, 0.7401, 0.0979], ["Cl", "2i", 0.1038, 0.4311, 0.8522], ["Cl", "2i", 0.1926, 0.0675, 0.8647], ["Cl", "2i", 0.2279, 0.2172, 0.5895]], "relaxed_in": "r²SCAN+rVV10", "starting_structure": "a measured one from the Crystallography Open Database"}, "values": {"mean_charges_e": {"C": 0.14, "H": 0.03, "P": 1.96, "N": -1.85, "Cl": -0.56}, "charges_of_unlike_sites_e": {"C1": -0.02, "C2": 0.31, "C3": 0.31, "C4": 0.29, "C5": -0.02, "C6": -0.02, "H1": 0.01, "H2": 0.02, "H3": 0.02, "H4": 0.04, "H5": 0.04, "H6": 0.03, "H7": 0.04, "H8": 0.05, "H9": 0.04, "H10": 0.02, "H11": 0.05, "H12": 0.02, "H13": 0.0, "H14": 0.04, "H15": 0.04}, "mean_basin_volumes_Å3": {"C": 9.0, "H": 6.9, "P": 14.4, "N": 13.1, "Cl": 30.5}}, "ground_state": {"method": "r²SCAN+rVV10", "program": "our DFT code", "energy_above_hull_meV_per_atom": 174, "magnetic_order": "none"}, "notes_on_the_results": {"notes": ["The remaining notes are on the crystal's structure and ground state.", "Its volume ends 6% smaller than in the measured structure from which it began. The calculation leaves out thermal and zero-point expansion."]}, "run_times": {"this_property": ["Our DFT code, r²SCAN+rVV10 single point with Bader charges (60 atoms, 72 k-points): 39 s on 16 vCPUs (AMD EPYC)."]}}